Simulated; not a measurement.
{"formula": "Fe3C", "space_group": "R-3c", "property": "magnetic ground state among collinear orders", "method": {"name": "r²SCAN", "program": "dft", "known_error": "On metals of V to Ni other than oxides and halides in our tests, it told rightly whether a magnet has a net moment or is an antiferromagnet in 82 of 96, made strong magnets' net moments 14% too large on average, and gave moments to 13 of 22 that have no magnetic order. Its competing phases and elements may have used any of our builds. Put on one zero, their energies agreed within 0.13 meV per atom in nine of ten, but about one magnetic run in fifty ended in another state."}, "notes": ["The moments are spins alone, and a site's is that within a sphere whose radius is about 0.4 of its atom's shortest bond.", "Moments that are too large can reverse the polarisation's sign, as they do in iron.", "r²SCAN puts the magnetic metals Cr, Fe and Co too low in energy beside many of their compounds, so one that has been made can seem unstable, most of all where that element is among its competing phases.", "In our tests r²SCAN made most magnetic metals' net moments too large, a few by over half. A weak moment can be several times too large, and even a large one may not be real."], "caution": "Some of these results are doubtful; see the notes after them.", "values": {"magnetic_order": "ferromagnetic", "kind_of_order_is_decided_in_this_method": true, "net_moment_μB_per_formula_unit": 6.95, "magnetisation_T": 1.99, "site_moments_μB": {"Fe": 2.31, "C": -0.18}, "spin_polarisation_at_fermi_level_percent": -55, "list_of_orders": [{"order": "parallel spins", "energy_meV_per_magnetic_atom": 0}, {"order": "spins opposed in none of the Fe–Fe pairs at 2.53 Å and half at 2.63 Å", "energy_meV_per_magnetic_atom": 102}, {"order": "spins opposed in none of the Fe–Fe pairs at 2.53 Å and 1/3 at 2.63 Å", "energy_meV_per_magnetic_atom": 111}, {"order": "spins opposed in none of the Fe–Fe pairs at 2.53 Å and 2/3 at 2.63 Å", "energy_meV_per_magnetic_atom": 121}]}, "measured": ["Measured on Fe3C (Pnma): saturation magnetisation 1.24 T (293 K).", "Measured on Fe3C (Pnma): saturation magnetisation 1.5 T.", "Measured on Fe3C (cementite, Pnma): saturation magnetisation 1.24 T.", "Measured on Fe3C (cementite, Pnma): saturation moment per atom 1.2 μB (291 K, average per Fe atom at 18 C)."], "structure": {"cell": {"a": 4.642, "c": 13.08}, "sites": [["Fe", "18e", 0.3151, 0, 0.25], ["C", "6b", 0, 0, 0]], "relaxed_in": "r²SCAN", "starting_structure": "a calculated one from the Alexandria database"}, "ground_state": {"method": "r²SCAN", "program": "dft", "energy_above_hull_meV_per_atom": 157}, "notes_on_the_results": {"notes": ["By their coarse meshes of k-points, the list's energies can be several meV off.", "The polarisation is averaged over about 0.1 eV, and is negative since it favours the minority spin.", "Another structure of this formula, one from the Materials Project in space group P6_322, lies 8 meV per atom below the crystal.", "This is the lowest state found from 15 collinear starts. The list's distances and energies, per Fe, are from rougher runs with fewer k-points, on the structure relaxed from parallel spins. With the two compared states relaxed and with the full k-points, the best other state lies 79 meV per Fe higher. The list leaves out further states, from +132 up."]}}